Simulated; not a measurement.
{"material": "amorphous Sb₃₂Se₆₈", "family": "infrared chalcogenide glasses", "design": {"base": "Se", "second": "Sb", "second_percent": 32, "third": null, "third_percent": 0, "fourth": null, "fourth_percent": 0}, "nominal_atomic_percent": {"Sb": 32.0, "Se": 68.0}, "method": "One cell of this glass. A learned potential (a NEP) made a melt of about 100 atoms at 1400 K. The DFT code then cooled it on r²SCAN+rVV10's own forces, from 1200 to 300 K at 14 K/ps under 0.3 GPa, at Γ, with large-core PAW datasets, a cutoff of 300 eV, a smearing of 0.15 eV, steps of 10 fs and a loose convergence of the electrons. It then relaxed the atoms and the volume at 0 K, with its usual datasets. One cell's values scatter about the glass's. The load was chosen to bring six trial glasses near their measured densities when a learned potential cooled them. So fast a quench leaves more disorder than a real glass has, and the composition may really crystallise or unmix. The DFT code calculated the cells in r²SCAN+rVV10 at Γ, without spin. A cell counts as relaxed if no force is over 0.15 eV/Å. A learned potential proposes how the ions follow a strain or a field, and directions in which it slides are pinned. That can leave one cell's modulus a fifth too high. The moduli are Voigt's averages, an upper bound. Neighbours are counted within 0.4 Å of the sum of their covalent radii but not across four-membered rings, and their means are over the atoms. The mean bond length averages each kind of bond's median. The formation energy is from the elements' crystals, in the same build and at the same cutoff but on their own k-meshes, with no correction. The electrons' responses are plain r²SCAN's. ε∞ and the Born charges are by perturbation theory, on a shifted 2×2×2 mesh. The spectrum is the DFT code's, of independent electrons on a 2×2×2 mesh, with the empty bands raised by HSE06's shift. Tauc's line is fitted where α is 100,000 to 400,000 per cm. The index is at 1550 nm, from that spectrum alone. The index leaves out the defects' absorption, below the Tauc gap or under 0.25 eV in r²SCAN. From that cut up to the foot of the range of Tauc's fit, or to 0.2 eV above the cut if that is higher, ε₂ is capped by a curve of Tauc's form, (1 − cut/E)², which is scaled to meet the spectrum there, so that ε₂ falls to zero with no step. That shape is a choice. The cut, and the share of ε₂ that the cap keeps, are the whole glass's. A nearly gapless cell's index can be a fifth from the others'. In plain r²SCAN this cell's gap is 1.25 eV at Γ, but 1.08 eV on the spectrum's mesh, so a gap at Γ overstates its band gap.", "check_against_measurements": "None of these values has been checked against measurements.", "atoms_in_the_cell": {"Sb": 32, "Se": 68}, "density_g_per_cm3": 4.957, "youngs_modulus_gpa": null, "mean_coordination": 2.38, "mean_bond_length_angstrom": 2.583, "formation_energy_ev_per_atom": -0.132, "static_dielectric_constant": 19.118, "refractive_index": 3.056, "tauc_gap_ev": 1.433, "bulk_modulus_gpa": null, "shear_modulus_gpa": null, "electronic_dielectric_constant": 9.465, "hse06_gap_between_levels_at_gamma_ev": 1.613, "failures": [], "structure_relaxed_by_dft": {"cubic_cell_side_angstrom": 14.588, "positions_angstrom": {"Sb": [[10.949, 2.736, 1.418], [3.361, 12.595, 3.434], [12.77, 5.591, 11.102], [12.963, 9.596, 3.559], [8.953, 9.859, 3.759], [2.807, 2.505, 4.219], [13.881, 5.702, 3.219], [0.897, 10.528, 0.273], [12.803, 7.872, 7.373], [2.85, 6.17, 11.291], [6.52, 12.272, 5.838], [11.155, 13.601, 9.982], [2.442, 8.183, 3.032], [4.819, 11.294, 14.093], [1.306, 3.312, 10.049], [8.471, 11.045, 11.321], [0.422, 0.768, 7.493], [6.692, 4.107, 9.257], [2.485, 8.164, 8.061], [0.774, 13.968, 11.202], [11.193, 3.916, 6.404], [10.508, 7.904, 0.249], [5.742, 2.846, 12.809], [1.142, 4.577, 14.325], [13.495, 9.186, 11.18], [10.186, 14.416, 13.623], [9.641, 3.232, 11.512], [6.053, 8.41, 10.32], [7.358, 6.063, 0.484], [8.285, 6.673, 5.612], [4.834, 5.264, 6.247], [13.942, 0.984, 3.791]], "Se": [[2.299, 0.03, 4.856], [1.858, 5.648, 2.686], [7.635, 5.072, 11.447], [8.693, 2.096, 13.679], [13.174, 14.323, 5.938], [5.423, 4.871, 3.673], [5.788, 13.919, 7.73], [1.357, 10.412, 7.36], [10.327, 5.053, 8.688], [13.342, 4.304, 1.055], [8.9, 1.135, 2.681], [5.752, 11.309, 2.037], [4.199, 11.244, 5.56], [7.407, 10.151, 7.163], [13.33, 7.814, 1.709], [11.775, 0.978, 11.503], [5.888, 2.446, 3.926], [12.294, 12.593, 12.243], [9.815, 12.286, 6.839], [7.915, 11.633, 13.827], [6.215, 8.174, 1.546], [3.732, 1.71, 0.948], [8.927, 4.229, 5.191], [4.544, 5.73, 9.325], [5.736, 1.973, 10.398], [2.747, 8.697, 0.505], [5.571, 13.598, 2.594], [3.739, 2.962, 6.628], [1.457, 2.263, 0.95], [0.25, 7.017, 8.825], [10.511, 10.51, 8.275], [8.597, 6.633, 8.21], [6.945, 1.227, 7.016], [0.317, 3.042, 5.01], [13.713, 2.708, 8.789], [2.459, 0.984, 10.023], [14.15, 13.4, 9.002], [8.147, 8.018, 13.592], [12.878, 10.446, 7.933], [2.638, 6.657, 5.898], [6.927, 2.301, 1.826], [11.608, 2.186, 3.911], [2.324, 11.851, 10.934], [8.584, 13.49, 10.617], [2.513, 12.565, 14.562], [5.002, 7.735, 3.538], [10.69, 1.433, 7.263], [10.366, 10.202, 1.601], [6.253, 13.358, 13.509], [5.734, 8.552, 7.642], [10.438, 8.054, 5.017], [0.224, 11.262, 2.688], [6.001, 10.985, 10.604], [9.526, 6.166, 1.92], [14.145, 7.134, 12.706], [11.896, 10.335, 12.923], [2.866, 11.755, 8.647], [4.046, 0.892, 13.343], [3.903, 4.846, 13.276], [14.457, 8.247, 5.278], [12.198, 0.724, 0.486], [3.809, 8.544, 11.625], [8.954, 13.714, 1.564], [11.501, 7.856, 10.253], [10.415, 11.88, 4.623], [14.518, 3.307, 12.278], [8.739, 1.645, 8.542], [11.072, 4.854, 12.94]]}}, "notes_on_the_results": {"why_null": "Values of youngs_modulus_gpa, bulk_modulus_gpa and shear_modulus_gpa that aren't known to be sound are left out."}, "run_times": ["melt and quench on a learned NEP in LAMMPS, and an anneal on PET-MAD-S 1.6, of which only 4 hot melts are used here, 6 runs (100 atoms): 782 to 1,170 s each on 4 vCPUs (AMD EPYC, Intel Xeon).", "r²SCAN+rVV10 dynamics in the DFT code, for one of a quench's four stages, 16 runs (100 atoms): 2,436 to 10,762 s each on 16 vCPUs (AMD EPYC, Intel Xeon).", "r²SCAN+rVV10 relaxation, 4 runs (100 atoms): 344 to 625 s each on 8 vCPUs (Intel Xeon).", "r²SCAN+rVV10 elastic constants in the DFT code, with the ions' moves proposed by the learned potential PET-MAD-S 1.6, 4 runs (100 atoms): 198 to 480 s each on 16 vCPUs (AMD EPYC, Intel Xeon).", "r²SCAN optical spectrum and HSE06 levels in the DFT code, 4 runs (100 atoms): 107 to 458 s each on 16 vCPUs (AMD EPYC, Intel Xeon).", "r²SCAN response to a field in the DFT code, 4 runs (100 atoms): 529 to 1,059 s each on 16 vCPUs (Intel Xeon).", "r²SCAN+rVV10 force constants in the DFT code, along moves proposed by the learned potential PET-MAD-S 1.6, 4 runs (100 atoms): 186 to 278 s each on 16 vCPUs (AMD EPYC, Intel Xeon)."]}